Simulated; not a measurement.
{"formula": "Y6SnSe2S3", "space_group": "C2/m", "property": "band gap", "method": {"name": "HSE06, without phonons or spin–orbit coupling, but for the values that name the coupling", "program": "dft", "known_error": "In our tests HSE06 closed several narrow gaps, of up to 0.3 eV, and an optical one of 0.75 eV. A zero can also be false where the real crystal has a lower symmetry."}, "notes": ["The calculation keeps the crystal's symmetry, so it could miss a gap that needs orbitals or charges to order, or atoms to pair."], "structure": {"cell": {"a": 17.712, "b": 4.03, "c": 8.15, "beta": 103.65}, "sites": [["Y", "4i", 0.1611, 0, 0.5941], ["Y", "4i", 0.1715, 0, 0.0704], ["Y", "4i", 0.4969, 0, 0.2646], ["Sn", "2a", 0, 0, 0], ["Se", "4i", 0.3301, 0, 0.6624], ["S", "2c", 0, 0, 0.5], ["S", "4i", 0.3328, 0, 0.1702]], "relaxed_in": "r²SCAN", "starting_structure": "a calculated one from the Alexandria database"}, "values": {"band_gap_eV": 0.0, "band_gap_with_spin_orbit_eV": 0.0}, "ground_state": {"method": "r²SCAN", "program": "dft", "energy_above_hull_meV_per_atom": 38, "band_gap_eV": 0.0, "band_gap_with_spin_orbit_eV": 0.0, "magnetic_order": "none"}, "notes_on_the_results": {"notes": ["When HSE06 is made self-consistent with spin–orbit coupling, there is still no gap."]}, "run_times": {"this_property": ["HSE06 single point with band energies (12 atoms, 80 k-points, bands at 12 k-points): 43 s on 16 vCPUs (AMD EPYC).", "r²SCAN+SOC single point with band energies (12 atoms, 96 k-points, with a search for the band edges over many further k-points): 65 s on 16 vCPUs (AMD EPYC).", "HSE06+SOC single point with band energies (12 atoms, 80 k-points, bands at 3 k-points): 4.5 min on 32 vCPUs (AMD EPYC).", "Together these used 2.9 vCPU-hours."]}}